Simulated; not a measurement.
{"material": "amorphous Ga₂₈Sb₁₅Ge₁₄Te₄₃", "family": "selector and phase-change alloys", "design": {"base": "Te", "second": "Ga", "second_percent": 28, "third": "Sb", "third_percent": 15, "fourth": "Ge", "fourth_percent": 14}, "nominal_atomic_percent": {"Ga": 28.0, "Ge": 14.0, "Sb": 15.0, "Te": 43.0}, "method": "A learned potential (a NEP) cooled 6 melts of about 100 atoms (starting temperature 1200 K) at 0.7 K/ps, under 0.3 GPa, and another, PET-MAD, annealed them. r²SCAN+rVV10 then relaxed each glass's atoms and volume at 0 K. The melts were cooled under a load, which was chosen to bring six trial glasses near their measured densities. So fast a quench leaves more disorder than a real glass has, and the composition may really crystallise or unmix. VASP then calculated the cells in r²SCAN+rVV10 at one k-point, without spin. A cell counts as relaxed if no force is over 0.15 eV/Å. A learned potential proposes how the ions follow a strain or a field, and directions in which it slides are pinned. That can leave one cell's modulus a fifth too high. The moduli are Voigt's averages, an upper bound. Neighbours are counted within 0.4 Å of the sum of their covalent radii but not across four-membered rings, and their means are over the atoms. The mean bond length averages each kind of bond's median. The formation energy is from the elements' crystals and molecules, whose runs had their own cutoff and k-meshes, with no correction. The electrons' responses are plain r²SCAN's. The spectrum is of independent electrons on a finer mesh, with the empty bands raised by HSE06's shift. Tauc's line is fitted where α is 100,000 to 400,000 per cm. The index is at 1550 nm, from that spectrum alone. The index leaves out the defects' absorption, below the Tauc gap or under 0.25 eV in r²SCAN. A nearly gapless cell's index can be a fifth from the others'.", "check_against_measurements": {"summary": "Against measurements on chalcogenide films and glasses, this method's mean error, and its root-mean-square error in a change, were: density 3% low and 4% (32 cases, and 1 with no value); Young's modulus 14% low and 20% (32 cases); index 7% high and 11% (18 cases); dielectric constant κ 4% high and 24% (8 cases, and 2 with no value); Tauc gap 22% low and 29% (27 cases). Over amorphous materials of all sorts, they were 1% high and 2% for 50 bond lengths, and 1% high and 13% for 53 coordination numbers. Between like materials the Tauc gap did no better than predicting no change. There were too few cases to judge dielectric constant κ. No formation energy or thermal conductivity was compared.", "properties": {"density": {"bar": "met", "least_change_taken_as_resolved": "10%"}, "Young's modulus": {"bar": "missed, with an error in a change of 20%, against a bar of 13% and 44% for predicting no change", "least_change_taken_as_resolved": "22%"}, "refractive index": {"bar": "missed, with an error in a change of 11%, against a bar of 3.5% and 22% for predicting no change", "least_change_taken_as_resolved": "13%"}, "mean bond length": {"bar": "missed, with an error in a change of 2.7% among films, against a bar of 2% and 22% for predicting no change", "least_change_taken_as_resolved": "4%"}, "mean coordination number": {"bar": "missed, with an error in a change of 13% (15% among films), against a bar of 10% and 69% for predicting no change", "least_change_taken_as_resolved": "17%"}}, "failed": {"Tauc gap, between like materials": "an error in a change of 29%, against a bar of 9% and 24% for predicting no change"}}, "remarks": ["Tauc's line is fitted to the cells' mean r²SCAN spectrum of independent electrons, raised by that much, where α is 100,000 to 400,000 cm⁻¹."], "caution": "Some of these results are doubtful; see the notes after them.", "density_g_per_cm3": {"mean": 5.523, "standard_error": 0.027, "cells": 6}, "youngs_modulus_gpa": {"mean": 35.049, "standard_error": 1.675, "cells": 6}, "refractive_index": {"mean": 4.288, "standard_error": 0.131, "cells": 4}, "static_dielectric_constant": {"mean": 22.656, "standard_error": 1.654, "cells": 4}, "tauc_gap_ev": {"mean": 0.641, "standard_error": 0.075, "cells": 4}, "mean_coordination": {"mean": 3.303, "standard_error": 0.01, "cells": 6}, "mean_bond_length_angstrom": {"mean": 2.683, "standard_error": 0.004, "cells": 6}, "formation_energy_ev_per_atom": {"mean": -0.13, "standard_error": 0.003, "cells": 6}, "reuss_lower_bound_on_youngs_modulus_gpa": 33.85, "neighbours": {"Ga": {"Ga": {"number": 0.119, "median_distance_angstrom": 2.478}, "Ge": {"number": 0.405, "median_distance_angstrom": 2.481}, "Sb": {"number": 0.464, "median_distance_angstrom": 2.694}, "Te": {"number": 3.012, "median_distance_angstrom": 2.67}}, "Ge": {"Ga": {"number": 0.81, "median_distance_angstrom": 2.481}, "Ge": {"number": 0.643, "median_distance_angstrom": 2.499}, "Sb": {"number": 0.893, "median_distance_angstrom": 2.698}, "Te": {"number": 1.429, "median_distance_angstrom": 2.695}}, "Sb": {"Ga": {"number": 0.867, "median_distance_angstrom": 2.694}, "Ge": {"number": 0.833, "median_distance_angstrom": 2.698}, "Sb": {"number": 0.822, "median_distance_angstrom": 2.89}, "Te": {"number": 0.778, "median_distance_angstrom": 2.918}}, "Te": {"Ga": {"number": 1.961, "median_distance_angstrom": 2.67}, "Ge": {"number": 0.465, "median_distance_angstrom": 2.695}, "Sb": {"number": 0.271, "median_distance_angstrom": 2.918}}}, "spectrum": {"note": "Near and below the gap it includes the defect states that so fast a quench leaves.", "photon_energy_ev": [0.1, 0.6, 1.1, 1.6, 2.1, 2.6, 3.1, 3.6], "epsilon_2": [0.0, 2.266, 6.051, 9.508, 12.385, 14.123, 15.014, 15.028]}, "notes_on_the_results": {"remarks": ["Cell 1's response to a field is kept, but is doubtful. Its gap in r²SCAN is under 0.25 eV on the spectrum's finer mesh, and defect levels often inflate such a cell's ε∞, which here is 17.5.", "Cell 2's response to a field is kept, but is doubtful. Its gap in r²SCAN is under 0.25 eV on the spectrum's finer mesh, and defect levels often inflate such a cell's ε∞, which here is 14.5.", "Cell 3's response to a field is kept, but is doubtful. Its gap in r²SCAN is under 0.25 eV on the spectrum's finer mesh, and defect levels often inflate such a cell's ε∞, which here is 13.8.", "Where a cell's gap on that mesh is over 0.25 eV, ε∞ is 14.2.", "HSE06's highest filled and lowest empty levels at Γ, which may be a defect's, lie 0.67, 0.65, 0.51, 0.95 eV apart in the cells. It puts the six levels on each side of the gap 0.29 eV further apart, on average, than r²SCAN does.", "The cells' own indices are 4.669, 4.244, 4.092, 4.153, and those cells' mean density is 5.536 g/cm³.", "These cells' mean spectrum absorbs at the index's wavelength (α is about 30,000 cm⁻¹), so that figure is the real part."]}, "run_times": ["melt and quench on a learned NEP in LAMMPS, and an anneal on PET-MAD-S 1.6, 6 runs (98 to 102 atoms): 651 to 689 s each on 4 vCPUs (Intel Xeon).", "r²SCAN+rVV10 relaxation in VASP, 6 runs (98 to 102 atoms): 517 to 760 s each on 16 vCPUs (AMD EPYC, Intel Xeon).", "r²SCAN response to a field in VASP, 4 runs (98 to 102 atoms): 2,447 to 3,560 s each on 16 vCPUs (AMD EPYC).", "r²SCAN+rVV10 force constants in VASP, 4 runs (98 to 102 atoms): 532 to 1,049 s each on 16 vCPUs (AMD EPYC).", "r²SCAN+rVV10 elastic constants in VASP, 6 runs (98 to 102 atoms): 790 to 1,578 s each on 16 vCPUs (AMD EPYC).", "HSE06 levels in VASP, 4 runs (98 to 102 atoms): 148 to 239 s each on 16 vCPUs (AMD EPYC, Intel Xeon).", "r²SCAN optical spectrum in VASP, 4 runs (98 to 102 atoms): 413 to 548 s each on 16 vCPUs (AMD EPYC)."]}